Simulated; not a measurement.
{"formula": "HgTiTeO6", "space_group": "P-31c", "property": "Bader charges", "method": {"name": "r²SCAN, with Bader's analysis of the density", "program": "our DFT code", "known_error": "In our tests on over 100 crystals, our DFT code's and VASP's mean charges of an element differed by 0.01 e in the median, and by about 0.3 e at most, in perchlorates, where our DFT code's match a calculation with all the electrons."}, "notes": ["A Bader charge is not an oxidation state: in a salt it's usually smaller, and in an alloy it also counts how the atoms share the space.", "Our own script averages the atoms' charges, and gives any maximum of the density on a bond between two like atoms of a non-metal or metalloid to those atoms.", "The values leave out spin–orbit coupling.", "The remaining notes are on the crystal's structure and ground state.", "The gap in r²SCAN is typically 20 to 30% too narrow, by our tests."], "structure": {"cell": {"a": 5.197, "c": 9.795}, "sites": [["Hg", "2b", 0, 0, 0], ["Ti", "2c", "1/3", "2/3", 0.25], ["Te", "2d", "2/3", "1/3", 0.25], ["O", "12i", 0.0056, 0.3778, 0.6419]], "relaxed_in": "r²SCAN", "starting_structure": "a calculated one from the Alexandria database"}, "values": {"mean_charges_e": {"Hg": 1.26, "Ti": 2.35, "Te": 3.43, "O": -1.17}, "mean_basin_volumes_Å3": {"Hg": 18.2, "Ti": 6.9, "Te": 8.6, "O": 13.5}}, "ground_state": {"method": "r²SCAN", "program": "our DFT code", "energy_above_hull_meV_per_atom": 3, "magnetic_order": "none"}, "run_times": {"this_property": ["Our DFT code, r²SCAN single point with Bader charges (18 atoms, 196 k-points): 38 s on 4 vCPUs (Intel Xeon)."]}}